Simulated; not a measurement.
{"formula": "CaV2O4", "space_group": "P2_1/c", "property": "core-level shift in X-ray photoemission", "of": {"line": "O 1s", "reference": "IrO₂, in space group 136"}, "method": {"name": "r²SCAN without a U or spin–orbit coupling, with a core electron taken out of one atom in a supercell of 112 atoms, and the valence electrons relaxed (ΔSCF). Our own script subtracts the reference crystal's result", "program": "VASP 6.6.1, with our DFT code and pydefect 0.10.1 for a charged supercell's images", "known_error": "Our only tests on magnets were ten lines of Fe, Co, Ni, NiO, Co₃Sn₂S₂, CuBi₂O₄ and VN (to which r²SCAN gives moments), of which divalent Cu's lay 1.5 eV below the measured one, and the others from 0.7 below to 0.4 above, while in ionic oxides without moments most lines were about 1 eV too high."}, "notes": ["The spins were started in the crystal's antiferromagnetic order, but without its U. The reference, IrO₂, is calculated with no moments allowed, so any shift includes what the moments themselves do.", "The hole leaves the supercell charged. The screening part includes a correction of +0.33 eV for its periodic images, with the electrons' permittivity of 5.6 to 6.3 that our DFT code gives in PBEsol+U.", "Counted from the valence band's top, as the known error's measurements of such crystals are too, a shift tells as much of that top as of the atom's charge. Counted from the Fermi level, as most spectra are, the line would lie higher by up to that top's real distance from the conduction band. The top is r²SCAN's, whose error differs between kinds of state, so a small shift between two crystals with unlike tops may be the functional's.", "The sites of O are numbered as the structure lists them, and a value without a site is the mean over its atoms.", "A positive shift is a higher binding energy than the reference's. The initial-state part is from the level's depth in the ground state, and the screening part is positive where the hole is screened less well than in the reference. Satellites, vibrations and surfaces are left out.", "The level's depth is from the crystal's own cell, and the screening part from two runs of the supercell with the same settings, with the hole and without. There the hole's atom is a species of its own, and the others may have softer PAW files.", "The reference was calculated at its measured structure.", "The remaining notes are on the crystal's structure and ground state.", "In our tests on oxides, the gap in r²SCAN with a U missed measured ones by 0.5 eV on average, and was about as often too wide as too narrow.", "r²SCAN+U can choose the wrong magnetic order, or give one to a crystal that really has none.", "With a U, an order of the d orbitals can distort a crystal far more than it really does."], "structure": {"cell": {"a": 3.022, "b": 10.664, "c": 9.205, "beta": 90.95}, "sites": [["Ca", "4e", 0.2388, 0.154, 0.2455], ["V", "4e", 0.2512, 0.1124, 0.5673], ["V", "4e", 0.2543, 0.6042, 0.5803], ["O", "4e", 0.223, 0.2185, 0.9788], ["O", "4e", 0.2495, 0.5722, 0.0807], ["O", "4e", 0.2604, 0.5254, 0.3821], ["O", "4e", 0.2699, 0.6632, 0.7897]], "relaxed_in": "r²SCAN+U (U = 1 eV on V)", "starting_structure": "a measured one from the Crystallography Open Database"}, "values": {"binding_energy_from_the_valence_band_top_eV": 530.11, "binding_energy_shift_eV": 0.11, "initial_state_part_eV": -0.98, "screening_part_eV": 1.1, "binding_energy_from_the_valence_band_top_by_site_eV": {"O1": 530.07, "O2": 530.07, "O3": 530.09, "O4": 530.22}, "binding_energy_shift_by_site_eV": {"O1": 0.07, "O2": 0.07, "O3": 0.09, "O4": 0.22}, "initial_state_part_by_site_eV": {"O1": -0.96, "O2": -1.08, "O3": -1.08, "O4": -0.81}, "screening_part_by_site_eV": {"O1": 1.04, "O2": 1.15, "O3": 1.17, "O4": 1.03}, "counted_from": "the valence band's top", "reference_counted_from": "the Fermi level"}, "ground_state": {"method": "r²SCAN+U", "program": "our DFT code", "energy_above_hull_meV_per_atom": 0, "magnetic_order": "antiferromagnetic"}, "notes_on_the_results": {"notes": ["The remaining notes are on the crystal's structure and ground state.", "The crystal's relaxation began in space group Pnma with 28 atoms in the primitive cell, and didn't keep that symmetry."]}, "run_times": {"this_property": ["Our DFT code, PBEsol+U DFPT permittivity and Born charges with their ground state (56 atoms, 60 k-points, 240-point k-mesh for the field's response in a reduced basis, spin-polarised): 38 min on 32 vCPUs (Intel Xeon).", "pydefect, image-charge correction: 2 s on 4 vCPUs (AMD EPYC).", "Its runs, timed or not, include those on its reference."]}}